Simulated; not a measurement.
{"series": "Wet etching of Hf(OH)₃–OSi(OH)₃, with 3 further water molecules", "what_changes": "the etchant", "about": "These values are gathered from the members' own records, and the series may have further members that aren't given here. A pair of members is compared in the methods that have both. The methods disagree on it if two put it in opposite orders, each by more than any stated margin, and it's otherwise too close to tell if one is within that margin. Signs are counted likewise. A percentage is null where the mean size is within the margin. Agreement between methods doesn't show that they're right.", "quantities": [{"quantity": "the free energy of the whole reaction with the neutral reagent, between separate molecules with no explicit water at 25 °C, in kJ/mol", "methods_and_checks": ["Each cluster is a free molecule, whose name gives the bond that breaks after a dash, or as atoms 1 and 2 of its SMILES, and one step's rate isn't a film's etch rate. The functionals' values are def2-TZVPD single points by PySCF 2.15.1, in SMD water unless another continuum is named, on B3LYP-D4's structures, which a learned potential proposed, and with B3LYP-D4's vibrations. Any CCSD(T) is Psi4 1.11's DLPNO, with MP2's correction to the basis limit and ωB97M-V's solvation. The separate reactants are the cluster alone, and the etchant with its waters, each at 1 mol/L but for water, which is pure.", "Against eight measured equilibria, ωB97M-V's net reactions are 28 kJ/mol (109%) too favourable for the four in which HF replaces a borate's OH, and 6 (47%) off on average for the rest.", {"for": ["HF"], "about": "Against the NBS tables (Wagman et al., J. Phys. Chem. Ref. Data 11, Suppl. 2, 1982), ωB97M-V in SMD hydrates a lone HF 14 kJ/mol (43%) too weakly, and a water 4 kJ/mol (16%) too strongly, which by itself makes the side with HF too high."}], "members": [{"member": "water", "ωB97M-V": 15.2, "PBE0-D3(BJ)": 15.4, "r²SCAN-D4": 13.2, "LC-ωPBE-D3(BJ)": 17.0, "CCSD(T)": 17.6, "ωB97M-V in C-PCM": 15.5}, {"member": "HF", "ωB97M-V": -39.2, "PBE0-D3(BJ)": -38.3, "r²SCAN-D4": -43.3, "LC-ωPBE-D3(BJ)": -40.0, "CCSD(T)": -35.7, "ωB97M-V in C-PCM": -32.9}, {"member": "H₃PO₄", "ωB97M-V": -10.0, "PBE0-D3(BJ)": -11.7, "r²SCAN-D4": -11.1, "LC-ωPBE-D3(BJ)": -11.5, "CCSD(T)": -9.7, "ωB97M-V in C-PCM": 4.0}, {"member": "HCl", "ωB97M-V": -26.4, "PBE0-D3(BJ)": -30.5, "r²SCAN-D4": -30.2, "LC-ωPBE-D3(BJ)": -23.2, "CCSD(T)": -24.2, "ωB97M-V in C-PCM": -25.7}], "agreement": {"margin": 4.0, "all methods": {"on_each_member's_sign": {"agree": 3, "disagree": 0, "too_close_to_tell": 1}, "on_each_pair's_order": {"agree": 6, "disagree": 0}}, "PBE0-D3(BJ) against ωB97M-V": {"on_each_member's_sign": {"agree": 4, "disagree": 0}, "on_each_pair's_order": {"agree": 6, "disagree": 0}, "mean_difference": -1.17, "mean_absolute_difference_as_percent_of_the_mean_size": 7.6, "mean_absolute_difference_in_changes_between_members_as_percent_of_their_mean_size": 9.4}, "r²SCAN-D4 against ωB97M-V": {"on_each_member's_sign": {"agree": 4, "disagree": 0}, "on_each_pair's_order": {"agree": 6, "disagree": 0}, "mean_difference": -2.75, "mean_absolute_difference_as_percent_of_the_mean_size": 12.1, "mean_absolute_difference_in_changes_between_members_as_percent_of_their_mean_size": 6.0}, "LC-ωPBE-D3(BJ) against ωB97M-V": {"on_each_member's_sign": {"agree": 4, "disagree": 0}, "on_each_pair's_order": {"agree": 6, "disagree": 0}, "mean_difference": 0.675, "mean_absolute_difference_as_percent_of_the_mean_size": 8.0, "mean_absolute_difference_in_changes_between_members_as_percent_of_their_mean_size": 9.3}, "CCSD(T) against ωB97M-V": {"on_each_member's_sign": {"agree": 4, "disagree": 0}, "on_each_pair's_order": {"agree": 6, "disagree": 0}, "mean_difference": 2.1, "mean_absolute_difference_as_percent_of_the_mean_size": 9.3, "mean_absolute_difference_in_changes_between_members_as_percent_of_their_mean_size": 5.5}, "ωB97M-V in C-PCM against ωB97M-V": {"on_each_member's_sign": {"agree": 3, "disagree": 0, "too_close_to_tell": 1}, "on_each_pair's_order": {"agree": 6, "disagree": 0}, "mean_difference": 5.33, "mean_absolute_difference_as_percent_of_the_mean_size": 23.5, "mean_absolute_difference_in_changes_between_members_as_percent_of_their_mean_size": 26.0}}}, {"quantity": "the free-energy barrier at 25 °C, in kJ/mol, as the largest rise from the separate reactants, their complex or an intermediate", "methods_and_checks": ["Each cluster is a free molecule, whose name gives the bond that breaks after a dash, or as atoms 1 and 2 of its SMILES, and one step's rate isn't a film's etch rate. The functionals' values are def2-TZVPD single points by PySCF 2.15.1, in SMD water unless another continuum is named, on B3LYP-D4's structures, which a learned potential proposed, and with B3LYP-D4's vibrations. Any CCSD(T) is Psi4 1.11's DLPNO, with MP2's correction to the basis limit and ωB97M-V's solvation. The separate reactants are the cluster alone, and the etchant with its waters, each at 1 mol/L but for water, which is pure. Every method's barrier is along the path whose top is the lowest found by ωB97M-V, though it may start from a minimum beside that path, and every method's highest free energy is on that same path, which needn't be the lowest by the other methods. These calculations missed their check against measurements. ωB97M-V's barriers are 13 kJ/mol (17%) off on average for molecules in water, and order 49 of 53 clearly different pairs rightly, but its differences are about as far off as the measured ones are large. Against films' etch rates it's 27 kJ/mol (30%) off for Si, Ge and their compounds, and 44 (54%) too low for metals' oxides. It orders only 24 of 35 clear pairs of films rightly, and wrongly makes nitride faster than silica in dilute HF, and Ge slower than Si in H₂O₂.", "A metal starts with at most four neighbours here, fewer than it has in many solids, and so may react far more easily than its film. Its levels include its uptake of water, which is taken to be fast, so they aren't like for like with a nonmetal's. It can take up only the case's own few waters, which it shares with any second metal, so it may still have too few.", {"for": ["OH⁻", "H₃O⁺ (hydrolysis)"], "about": "Water's own path also runs in such a bath, so a barrier above water's doesn't mean that this etchant slows the step."}, {"for": ["HF with H₃O⁺", "HCl"], "about": "The etchant's parts start together, and the cost of bringing them together from a dilute bath is left out."}], "members": [{"member": "OH⁻", "note": "Hydrolysis.", "ωB97M-V": 55.3, "PBE0-D3(BJ)": 45.3, "r²SCAN-D4": 46.7, "LC-ωPBE-D3(BJ)": 52.6, "ωB97M-V in C-PCM": 64.1}, {"member": "H₃O⁺ (hydrolysis)", "note": "Hydrolysis.", "ωB97M-V": 53.9, "PBE0-D3(BJ)": 59.3, "r²SCAN-D4": 52.3, "ωB97M-V in C-PCM": 59.7}, {"member": "HF", "note": "Binding first.", "ωB97M-V": 57.6, "PBE0-D3(BJ)": 60.6, "r²SCAN-D4": 54.0, "LC-ωPBE-D3(BJ)": 57.9, "ωB97M-V in C-PCM": 53.4}, {"member": "F⁻", "note": "Binding first.", "ωB97M-V": 54.0, "PBE0-D3(BJ)": 44.4, "r²SCAN-D4": 46.7, "LC-ωPBE-D3(BJ)": 50.3, "ωB97M-V in C-PCM": 61.4}, {"member": "HF₂⁻", "note": "Binding first. Its record lists a doubt.", "ωB97M-V": 61.4, "PBE0-D3(BJ)": 51.8, "r²SCAN-D4": 55.5, "LC-ωPBE-D3(BJ)": 59.0, "ωB97M-V in C-PCM": 80.9}, {"member": "HF with H₃O⁺", "note": "Binding first. Its zero leaves out the coming together of HF and H₃O⁺ from a dilute bath, whose free energy is +21 kJ/mol by ωB97M-V at 1 mol/L, from three waters round each.", "ωB97M-V": 62.6, "PBE0-D3(BJ)": 67.0, "r²SCAN-D4": 60.1, "LC-ωPBE-D3(BJ)": 65.5, "ωB97M-V in C-PCM": 76.8}, {"member": "H₃PO₄", "note": "Binding first.", "ωB97M-V": 62.2, "PBE0-D3(BJ)": 52.1, "r²SCAN-D4": 51.4}, {"member": "HCl", "note": "Binding first. Its zero leaves out the coming together of Cl⁻ and H₃O⁺ from a dilute bath, whose free energy is +22 kJ/mol by ωB97M-V at 1 mol/L, from three waters round each.", "ωB97M-V": 68.6, "PBE0-D3(BJ)": 72.2, "r²SCAN-D4": 66.3, "LC-ωPBE-D3(BJ)": 70.0, "ωB97M-V in C-PCM": 64.9}]}, {"quantity": "the path's highest free energy above the separate reactants at 25 °C, in kJ/mol", "methods_and_checks": ["Each cluster is a free molecule, whose name gives the bond that breaks after a dash, or as atoms 1 and 2 of its SMILES, and one step's rate isn't a film's etch rate. The functionals' values are def2-TZVPD single points by PySCF 2.15.1, in SMD water unless another continuum is named, on B3LYP-D4's structures, which a learned potential proposed, and with B3LYP-D4's vibrations. Any CCSD(T) is Psi4 1.11's DLPNO, with MP2's correction to the basis limit and ωB97M-V's solvation. The separate reactants are the cluster alone, and the etchant with its waters, each at 1 mol/L but for water, which is pure. Every method's barrier is along the path whose top is the lowest found by ωB97M-V, though it may start from a minimum beside that path, and every method's highest free energy is on that same path, which needn't be the lowest by the other methods. These calculations missed their check against measurements. ωB97M-V's barriers are 13 kJ/mol (17%) off on average for molecules in water, and order 49 of 53 clearly different pairs rightly, but its differences are about as far off as the measured ones are large. Against films' etch rates it's 27 kJ/mol (30%) off for Si, Ge and their compounds, and 44 (54%) too low for metals' oxides. It orders only 24 of 35 clear pairs of films rightly, and wrongly makes nitride faster than silica in dilute HF, and Ge slower than Si in H₂O₂.", "A metal starts with at most four neighbours here, fewer than it has in many solids, and so may react far more easily than its film. Its levels include its uptake of water, which is taken to be fast, so they aren't like for like with a nonmetal's. It can take up only the case's own few waters, which it shares with any second metal, so it may still have too few.", {"for": ["OH⁻", "H₃O⁺ (hydrolysis)"], "about": "Water's own path also runs in such a bath, so a barrier above water's doesn't mean that this etchant slows the step."}, {"for": ["HF with H₃O⁺", "HCl"], "about": "The etchant's parts start together, and the cost of bringing them together from a dilute bath is left out."}], "members": [{"member": "OH⁻", "ωB97M-V": -34.5, "PBE0-D3(BJ)": -27.0, "r²SCAN-D4": -41.0, "LC-ωPBE-D3(BJ)": -25.4, "ωB97M-V in C-PCM": -60.9}, {"member": "H₃O⁺ (hydrolysis)", "ωB97M-V": -11.6, "PBE0-D3(BJ)": 8.2, "r²SCAN-D4": -8.4, "LC-ωPBE-D3(BJ)": -0.2, "ωB97M-V in C-PCM": -24.8}, {"member": "HF", "ωB97M-V": -24.6, "PBE0-D3(BJ)": -5.3, "r²SCAN-D4": -23.9, "LC-ωPBE-D3(BJ)": -15.7, "ωB97M-V in C-PCM": -43.3}, {"member": "F⁻", "ωB97M-V": -18.1, "PBE0-D3(BJ)": 0.5, "r²SCAN-D4": -21.9, "LC-ωPBE-D3(BJ)": -4.6, "ωB97M-V in C-PCM": -49.9}, {"member": "HF₂⁻", "ωB97M-V": -18.6, "PBE0-D3(BJ)": -6.6, "r²SCAN-D4": -29.7, "LC-ωPBE-D3(BJ)": -10.4, "ωB97M-V in C-PCM": -42.8}, {"member": "HF with H₃O⁺", "ωB97M-V": -63.9, "PBE0-D3(BJ)": -40.7, "r²SCAN-D4": -56.1, "LC-ωPBE-D3(BJ)": -52.3, "ωB97M-V in C-PCM": -74.1}, {"member": "H₃PO₄", "ωB97M-V": -30.5, "PBE0-D3(BJ)": -21.9, "r²SCAN-D4": -37.3, "LC-ωPBE-D3(BJ)": -29.8, "ωB97M-V in C-PCM": -29.9}, {"member": "HCl", "ωB97M-V": -22.7, "PBE0-D3(BJ)": -1.9, "r²SCAN-D4": -15.2, "LC-ωPBE-D3(BJ)": -14.7, "ωB97M-V in C-PCM": -45.3}], "agreement": {"margin": 4.0, "all methods": {"on_each_member's_sign": {"agree": 5, "disagree": 1, "too_close_to_tell": 2}, "on_each_pair's_order": {"agree": 17, "disagree": 10, "too_close_to_tell": 1}}, "PBE0-D3(BJ) against ωB97M-V": {"on_each_member's_sign": {"agree": 5, "disagree": 1, "too_close_to_tell": 2}, "on_each_pair's_order": {"agree": 22, "disagree": 1, "too_close_to_tell": 5}, "mean_difference": 16.2, "mean_absolute_difference_as_percent_of_the_mean_size": 57.8, "mean_absolute_difference_in_changes_between_members_as_percent_of_their_mean_size": 40.1}, "r²SCAN-D4 against ωB97M-V": {"on_each_member's_sign": {"agree": 8, "disagree": 0}, "on_each_pair's_order": {"agree": 21, "disagree": 3, "too_close_to_tell": 4}, "mean_difference": -1.12, "mean_absolute_difference_as_percent_of_the_mean_size": 21.1, "mean_absolute_difference_in_changes_between_members_as_percent_of_their_mean_size": 48.9}, "LC-ωPBE-D3(BJ) against ωB97M-V": {"on_each_member's_sign": {"agree": 7, "disagree": 0, "too_close_to_tell": 1}, "on_each_pair's_order": {"agree": 25, "disagree": 0, "too_close_to_tell": 3}, "mean_difference": 8.93, "mean_absolute_difference_as_percent_of_the_mean_size": 31.8, "mean_absolute_difference_in_changes_between_members_as_percent_of_their_mean_size": 24.2}, "ωB97M-V in C-PCM against ωB97M-V": {"on_each_member's_sign": {"agree": 8, "disagree": 0}, "on_each_pair's_order": {"agree": 17, "disagree": 6, "too_close_to_tell": 5}, "mean_difference": -18.3, "mean_absolute_difference_as_percent_of_the_mean_size": 65.8, "mean_absolute_difference_in_changes_between_members_as_percent_of_their_mean_size": 71.0}}}]}